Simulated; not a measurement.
{"material": "amorphous SiO₂/largely crystalline HfO₂ with an oxide layer of 75% Zr and 25% Lu", "family": "dipole layers between amorphous silica and largely crystalline hafnia", "design": {"dopant": "Zr", "codopant": "Lu", "share": 25}, "added_cations_1e14_per_cm2": {"Lu": 1.81, "Zr": 5.44}, "method": "Learned potentials made this structure. NEP89 quenched the two films, and PET-MAD relaxed them, and then, with every mass set to 25 u, melted the middle of the stack at 5000 K, held it at 3200 K for 4.5 ps, cooled it to 1400 K in 9 ps and then to 100 K, and relaxed it. r²SCAN at 500 eV (PAW, Γ point, dipole correction) then relaxed it for up to 12 steps, towards 0.12 eV/Å. Atoms tagged 0 stayed where the potentials put them, and those tagged 2 moved as one body. The undoped stacks' and crystalline oxides' values were calculated beforehand in the DFT code, with the same PAW files. A threshold shift is the vacuum step of a blank, which is the same stack with a layer of HfO₂, less this stack's.", "check_against_measurements": "This method missed its check: for six elements, differences between mean shifts were 0.32 V off, where 0.25 was allowed and predicting no change gives 0.44. That supports a large change's direction, and not its size. The other quantities are unchecked. No measured shift was compared for Lu. No measured shift was compared for Zr.", "limits": "There is no silicon channel, gate metal or fixed charge, and the layer was put at the interface by hand. The potentials have no explicit long-range electrostatics. PET-MAD's energies favour large dipoles more than r²SCAN's do, so it probably exaggerates differences between layers. The slab's free faces can set its gap. The melt's height is fixed by an assumed volume for each oxide, which the added thickness mostly repeats.", "note": "This is one small glass. Its step scatters from glass to glass by 0.6 to 1.2 V, depending on the layer, so only the mean of many is a prediction. A state's shares are as the DFT code divides it among the atoms, and another division would give other shares.", "zero_of_the_shifts": "The blank only adds HfO₂ to HfO₂, which should shift nothing, yet its vacuum step lies 0.26 ± 0.05 V from that of the stack with no layer, for an unknown cause. So the zero of these shifts is unsure by about that much, and those from the blank were mostly more negative than the measured ones. This layer's mean shift is negative from the blank and positive from the stack with no layer, so the calculation doesn't show which way it moves a threshold.", "threshold_shift_of_all_cells_V": {"mean": -0.093, "standard_error": 0.061, "cells": 127, "mean_from_the_stack_with_no_layer": 0.165}, "r2SCAN": {"vacuum_step_hafnia_less_silica_eV": -1.485, "slab_gap_eV": 4.112, "highest_filled_state_shares": {"O": 0.96, "Si": 0.0, "Hf": 0.02, "Zr": 0.02, "Lu": 0.0}, "lowest_empty_state_shares": {"O": 0.4, "Si": 0.0, "Hf": 0.57, "Zr": 0.02, "Lu": 0.0}, "threshold_shift_V": -0.339, "largest_force_left_eV_per_angstrom": 0.097, "dopants": {"Lu": {"effective_coordination_number": 5.26, "oxygen_bond_angstrom": 2.233, "share_of_its_oxygens_on_Si": 0.17, "share_of_its_oxygens_on_Hf": 0.67}, "Zr": {"effective_coordination_number": 4.82, "oxygen_bond_angstrom": 2.056, "share_of_its_oxygens_on_Si": 0.25, "share_of_its_oxygens_on_Hf": 0.54}}, "Si_O_Si_bridges": 43, "oxygens_on_one_Si": 10, "O_O_bonds": 0}, "structure_from_the_learned_potentials": {"cell_angstrom": [10.5, 10.5, 29.0], "elements": "O Si O O O O O O Si Si O O O Si O O O Si O O Si O O O Si Si O Si Si Si Si O O O O O O Si Si O Si O Si O O O O O Si Si O O O Si O O O Si O O Si O Si O O Si Si O O O O O Hf O O O Hf O O O O O O O O O Hf O Hf O O O O O O O Hf O O O O O Hf O Hf O O O Hf O Hf Hf Hf O O O Hf O Hf Hf O O O Hf Hf O Hf O Hf O O Hf O O O Hf O Hf Hf Hf O Hf O O O O O O O O O O O Zr O Zr Zr O Zr O O Lu Zr Zr O O Lu", "tags": "11000011000111110101000110110001100010001001010111000100100101010110100021211122221122221212212211122111121222221212111121122122212211111212211111111111111111111111111", "positions_angstrom": [[9.442, 4.265, 12.039], [0.628, 1.35, 9.248], [7.84, 9.416, 5.598], [8.157, 5.403, 7.387], [1.144, 0.239, 5.845], [3.814, 4.537, 5.585], [7.611, 8.67, 10.059], [7.188, 0.7, 9.348], [5.002, 1.686, 6.12], [2.759, 5.348, 6.548], [5.724, 2.92, 5.374], [8.51, 8.088, 14.634], [5.166, 9.473, 10.145], [5.252, 9.284, 11.764], [7.058, 5.363, 11.622], [4.598, 5.312, 12.46], [7.448, 3.324, 8.896], [8.594, 5.411, 11.229], [1.737, 1.59, 7.967], [6.062, 2.612, 13.11], [8.158, 5.497, 5.76], [0.932, 2.723, 5.647], [3.029, 6.828, 5.966], [9.042, 5.203, 9.706], [5.598, 10.433, 16.351], [9.995, 9.21, 8.65], [10.129, 8.514, 10.079], [9.564, 2.664, 11.501], [6.322, 9.556, 6.164], [4.019, 7.942, 6.582], [8.679, 4.283, 8.438], [5.219, 5.841, 9.96], [9.147, 6.865, 11.738], [1.177, 5.092, 6.447], [6.14, 9.698, 7.782], [0.122, 8.522, 5.602], [0.093, 1.98, 12.507], [4.744, 5.787, 8.444], [5.435, 4.437, 5.829], [9.903, 0.354, 8.7], [5.607, 6.11, 11.525], [5.652, 0.36, 5.504], [0.051, 3.935, 6.225], [5.868, 1.428, 15.791], [9.838, 3.474, 7.619], [5.677, 2.266, 10.496], [8.956, 8.503, 7.638], [1.463, 0.806, 10.56], [1.495, 1.155, 12.198], [6.385, 2.085, 9.009], [4.578, 7.365, 8.019], [5.369, 8.294, 5.75], [9.338, 4.465, 5.271], [8.879, 8.402, 11.081], [8.583, 6.984, 5.36], [2.973, 9.179, 6.491], [10.223, 2.565, 9.992], [1.333, 9.26, 6.448], [5.412, 1.902, 7.666], [6.201, 0.101, 12.158], [9.041, 8.372, 6.016], [5.825, 7.7, 11.984], [1.845, 1.586, 6.347], [8.967, 9.442, 12.257], [5.596, 4.886, 7.391], [6.494, 1.699, 11.836], [6.551, 9.703, 9.329], [3.397, 1.702, 5.938], [9.834, 5.574, 14.975], [3.217, 5.222, 8.131], [0.969, 8.95, 8.005], [6.674, 5.241, 5.13], [6.424, 7.756, 23.443], [2.568, 9.609, 15.852], [10.38, 6.017, 23.817], [1.78, 4.797, 14.468], [10.358, 0.923, 19.666], [9.113, 2.5, 20.267], [2.322, 9.514, 23.864], [5.127, 9.505, 23.813], [2.64, 4.258, 22.04], [10.421, 4.269, 21.853], [3.939, 9.517, 20.249], [6.386, 2.037, 19.551], [2.322, 6.008, 23.858], [7.896, 0.759, 22.052], [6.422, 0.756, 23.44], [7.568, 9.51, 23.87], [0.284, 7.425, 19.875], [10.427, 0.76, 21.857], [8.909, 0.747, 14.607], [10.372, 2.521, 23.807], [2.646, 0.758, 22.049], [5.11, 9.399, 15.193], [5.177, 7.75, 21.855], [7.899, 7.763, 22.059], [4.23, 5.562, 16.389], [0.886, 2.938, 19.292], [9.557, 4.926, 17.674], [5.17, 4.255, 21.847], [2.316, 2.512, 23.859], [3.888, 9.314, 12.582], [5.368, 0.342, 19.637], [9.42, 9.57, 20.184], [8.962, 1.672, 16.302], [10.429, 7.774, 21.864], [1.143, 6.998, 16.592], [7.893, 4.264, 22.047], [3.76, 6.007, 22.33], [7.563, 2.51, 23.858], [9.011, 6.013, 22.343], [1.172, 4.262, 23.437], [6.007, 3.186, 14.97], [5.176, 0.752, 21.852], [5.458, 4.44, 17.864], [5.125, 6.001, 23.809], [4.042, 7.66, 19.412], [10.309, 9.308, 16.034], [8.216, 9.256, 18.387], [7.48, 5.032, 17.315], [5.121, 2.508, 23.806], [4.786, 0.063, 17.75], [1.033, 5.56, 19.731], [1.178, 7.763, 23.447], [1.173, 0.762, 23.441], [3.879, 5.793, 20.154], [3.762, 9.509, 22.335], [7.568, 6.006, 23.868], [9.006, 2.514, 22.333], [4.697, 7.173, 17.642], [10.378, 9.521, 23.828], [3.757, 2.509, 22.329], [3.864, 2.802, 20.122], [6.656, 9.367, 19.553], [7.058, 9.692, 16.727], [9.726, 4.336, 19.648], [6.239, 5.457, 15.628], [6.418, 4.257, 23.435], [1.417, 9.005, 17.268], [9.015, 9.513, 22.347], [2.647, 7.761, 22.052], [5.762, 3.816, 19.773], [2.708, 4.633, 17.488], [2.129, 7.928, 19.013], [3.979, 6.963, 14.952], [9.91, 8.061, 18.207], [2.7, 2.189, 12.545], [8.958, 0.646, 18.105], [9.202, 6.213, 20.293], [1.069, 7.746, 13.765], [4.176, 3.9, 15.025], [1.183, 0.01, 18.584], [1.775, 5.123, 11.992], [9.686, 7.255, 16.127], [0.12, 2.524, 16.289], [3.034, 8.604, 14.262], [0.519, 5.903, 13.291], [7.778, 7.094, 17.143], [2.476, 4.152, 19.42], [7.748, 3.316, 16.171], [1.305, 10.371, 13.187], [0.786, 4.512, 16.344], [3.096, 4.104, 13.065], [9.933, 9.703, 13.987], [7.578, 4.553, 19.274], [8.089, 2.026, 11.606], [6.522, 7.779, 15.432]]}, "structure_after_r2SCAN": {"cell_angstrom": [10.5, 10.5, 29.0], "elements": "O Si O O O O O O Si Si O O O Si O O O Si O O Si O O O Si Si O Si Si Si Si O O O O O O Si Si O Si O Si O O O O O Si Si O O O Si O O O Si O O Si O Si O O Si Si O O O O O Hf O O O Hf O O O O O O O O O Hf O Hf O O O O O O O Hf O O O O O Hf O Hf O O O Hf O Hf Hf Hf O O O Hf O Hf Hf O O O Hf Hf O Hf O Hf O O Hf O O O Hf O Hf Hf Hf O Hf O O O O O O O O O O O Zr O Zr Zr O Zr O O Lu Zr Zr O O Lu", "tags": "11000011000111110101000110110001100010001001010111000100100101010110100021211122221122221212212211122111121222221212111121122122212211111212211111111111111111111111111", "positions_angstrom": [[9.35, 4.251, 12.015], [0.611, 1.362, 9.24], [7.84, 9.416, 5.598], [8.157, 5.403, 7.387], [1.144, 0.239, 5.845], [3.814, 4.537, 5.585], [7.565, 8.608, 10.007], [7.198, 0.692, 9.344], [5.002, 1.686, 6.12], [2.759, 5.348, 6.548], [5.724, 2.92, 5.374], [8.306, 8.145, 14.5], [5.144, 9.498, 10.101], [5.151, 9.338, 11.716], [6.993, 5.421, 11.66], [4.512, 5.346, 12.436], [7.448, 3.324, 8.896], [8.518, 5.412, 11.224], [1.737, 1.59, 7.967], [5.96, 2.702, 13.004], [8.158, 5.497, 5.76], [0.932, 2.723, 5.647], [3.029, 6.828, 5.966], [8.988, 5.222, 9.707], [5.411, 10.593, 16.113], [9.995, 9.21, 8.65], [10.109, 8.495, 10.068], [9.498, 2.66, 11.476], [6.322, 9.556, 6.164], [4.019, 7.942, 6.582], [8.679, 4.283, 8.438], [5.208, 5.86, 9.959], [9.098, 6.867, 11.713], [1.177, 5.092, 6.447], [6.14, 9.698, 7.782], [0.122, 8.522, 5.602], [0.021, 1.972, 12.487], [4.744, 5.787, 8.444], [5.435, 4.437, 5.829], [9.903, 0.354, 8.7], [5.536, 6.156, 11.528], [5.652, 0.36, 5.504], [0.051, 3.935, 6.225], [5.949, 1.558, 15.625], [9.838, 3.474, 7.619], [5.633, 2.262, 10.439], [8.956, 8.503, 7.638], [1.425, 0.806, 10.55], [1.434, 1.168, 12.176], [6.39, 2.076, 8.992], [4.578, 7.365, 8.019], [5.369, 8.294, 5.75], [9.338, 4.465, 5.271], [8.832, 8.388, 11.032], [8.583, 6.984, 5.36], [2.973, 9.179, 6.491], [10.185, 2.571, 9.979], [1.333, 9.26, 6.448], [5.412, 1.902, 7.666], [6.101, 0.143, 12.144], [9.041, 8.372, 6.016], [5.72, 7.751, 11.997], [1.845, 1.586, 6.347], [8.877, 9.485, 12.15], [5.596, 4.886, 7.391], [6.425, 1.724, 11.796], [6.543, 9.701, 9.32], [3.397, 1.702, 5.938], [9.651, 5.63, 14.771], [3.217, 5.222, 8.131], [0.969, 8.95, 8.005], [6.674, 5.241, 5.13], [6.091, 7.807, 23.21], [2.365, 9.684, 15.782], [10.047, 6.068, 23.583], [1.634, 4.869, 14.382], [9.981, 0.946, 19.431], [8.808, 2.564, 20.03], [1.989, 9.564, 23.63], [4.794, 9.556, 23.579], [2.307, 4.309, 21.806], [10.088, 4.32, 21.62], [3.601, 9.611, 20.012], [6.094, 2.108, 19.363], [1.99, 6.058, 23.624], [7.563, 0.81, 21.819], [6.089, 0.807, 23.206], [7.235, 9.56, 23.636], [0.037, 7.45, 19.675], [10.094, 0.811, 21.623], [8.688, 0.791, 14.448], [10.039, 2.571, 23.574], [2.313, 0.809, 21.815], [4.875, 9.606, 14.94], [4.844, 7.801, 21.621], [7.566, 7.814, 21.825], [3.902, 5.68, 16.19], [0.576, 3.015, 19.021], [9.281, 5.148, 17.459], [4.837, 4.306, 21.613], [1.983, 2.563, 23.625], [3.726, 9.379, 12.403], [5.008, 0.448, 19.391], [9.017, 9.632, 19.974], [8.487, 1.705, 16.138], [10.096, 7.825, 21.63], [0.915, 7.038, 16.434], [7.56, 4.315, 21.813], [3.428, 6.058, 22.096], [7.23, 2.56, 23.625], [8.678, 6.064, 22.109], [0.84, 4.312, 23.203], [5.84, 3.383, 14.815], [4.843, 0.803, 21.618], [5.17, 4.535, 17.656], [4.792, 6.052, 23.575], [3.826, 7.72, 19.256], [10.097, 9.313, 15.892], [7.87, 9.222, 18.202], [7.179, 5.195, 17.161], [4.788, 2.559, 23.572], [4.542, 0.318, 17.46], [0.76, 5.596, 19.547], [0.845, 7.814, 23.213], [0.84, 0.813, 23.208], [3.608, 5.834, 19.938], [3.429, 9.56, 22.102], [7.235, 6.057, 23.634], [8.673, 2.564, 22.1], [4.438, 7.238, 17.479], [10.045, 9.572, 23.594], [3.424, 2.56, 22.095], [3.563, 2.824, 19.887], [6.234, 9.401, 19.277], [6.784, 9.744, 16.512], [9.445, 4.396, 19.415], [5.966, 5.605, 15.449], [6.085, 4.308, 23.201], [1.18, 9.045, 17.144], [8.682, 9.564, 22.114], [2.314, 7.812, 21.818], [5.469, 3.886, 19.554], [2.403, 4.681, 17.272], [1.898, 7.943, 18.844], [3.734, 7.11, 14.783], [9.666, 8.113, 18.044], [2.622, 2.216, 12.518], [8.61, 0.628, 17.891], [8.911, 6.27, 20.067], [0.913, 7.84, 13.625], [3.976, 3.947, 14.913], [0.882, 0.03, 18.465], [1.648, 5.158, 11.88], [9.467, 7.268, 15.996], [-0.346, 2.554, 16.221], [2.813, 8.795, 14.111], [0.406, 6.001, 13.173], [7.488, 7.253, 17.004], [2.181, 4.187, 19.19], [7.523, 3.536, 16.01], [1.246, 10.398, 13.182], [0.478, 4.484, 16.168], [2.948, 4.158, 12.969], [9.767, 9.766, 13.91], [7.297, 4.599, 19.072], [8.026, 2.022, 11.582], [6.271, 7.9, 15.2]]}, "run_times": ["melt and quench of 2 cells with the learned potential PET-MAD, 64 runs (167 atoms): 2,313 to 8,141 s each on 4 vCPUs (AMD EPYC, Intel Xeon).", "r²SCAN relaxation, 128 runs (167 atoms): 123 to 738 s each on 16 vCPUs (AMD EPYC, Intel Xeon).", "HSE06 single point, 4 runs (167 atoms): 659 to 696 s each on 16 vCPUs (AMD EPYC)."]}